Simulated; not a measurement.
{"conductor": "Pt2Si (space group I4/mmm)", "space_group": "I4/mmm (139)", "shape": "a free-standing (101) film with both faces ending in Pt that, as cut, lies 0.82 Å above the next layer, of Si", "atoms_in_the_bare_cut's_repeat": "Pt18Si9", "nominal_thickness_nm_at_r²SCAN's_lattice": 2.96, "series": ["The (101) films of Pt2Si (space group I4/mmm) with both faces ending in Pt that, as cut, lies 0.82 Å above the next layer, of Si", "Conductors' bare films of about 3 nm in thickness"], "about": "The ballistic conductance counts the channels that are open along the current, with the atoms at rest. It's the most that this perfect periodic structure could pass, with ideal contacts, and isn't a resistivity: a real line conducts far less once it's longer than a mean free path, and roughness can scatter its surface's states most.", "method": "Plane-wave PAW DFT in VASP, in r²SCAN, PBEsol, RPBE and PBEsol+SOC, at 450 eV, with the datasets Si and Pt, about 15 Å of vacuum and no dipole correction. The structure is r²SCAN's, and in PBEsol and RPBE it's scaled evenly to that method's own bulk volume, without being relaxed again. PBEsol+SOC adds spin–orbit coupling to PBEsol's converged potential, without further self-consistency. The self-consistent run, which gives the work function, has a Gaussian smearing of 0.06 eV, and k-points that span 60 Å or more. In its fixed potential we took the bands and their slopes at 168 k-points in r²SCAN. Our own script then continued each level linearly across its cell of that mesh, found the chemical potential at 300 K, and averaged the number of open channels over the electrons' energies. The bulk's values are calculated likewise, along the same direction. The nominal thickness is that of a layer that holds the conductor's atoms at the bulk's mean volume for an atom. The excess energy is at 0 K, over as much of the bulk crystal as its atoms make. 1 fΩ m² is 10⁻¹⁵ Ω m², and one quantum is 77.5 µS.", "structure_found_by": "It's a flat cut through the crystal. It keeps r²SCAN's bulk lattice along its plane, in the shortest repeat. PBEsol relaxed all its atoms, both as cut and from a shaken start with no symmetry. The shaken one ended no lower, to within 8 meV, so r²SCAN then relaxed the other. Longer repeats and other packings weren't searched, so it needn't be the lowest form, and a real film might reconstruct or break up. r²SCAN's relaxation has 0.1 eV of smearing, and k-points that span 40 Å or more. With those it also tried a start with parallel moments and one with mixed signs. No moment of 0.1 μB stayed that lowers the cell by 3 meV, so the final runs start with no spin.", "tests": "Our sums gave free electrons' exact conductance within 1% in one, two and three dimensions, but they can miscount at a node or a small gap, usually upwards, unless the mesh there is very fine. Several metals' bulk conductances are within about 1% of those that a second code, our DFT code, gave by another method, and CoSi's and CuAl2's within 3%. A finer mesh moved most tested bulks' by at most about 1%. In seven films, of Cu, Ru, Mo, NiAl, MoP, CoSi and NbAs, a cutoff of 600 eV, 5 Å more vacuum, denser k-points or a finer mesh for the bands moved r²SCAN's conductance by at most 1.1%, its excess energy by 0.4% and its work function by 0.03 eV (0.7%). ", "lab_check": "The conductance hasn't been checked against measurements. The work functions missed our check, on 24 clean faces of ten elements, in films of 1.5 nm or more, against Derry, Kern and Worth's recommended values (as arXiv:1902.07811 quotes them). On average r²SCAN's were 0.28 eV (5.9%) off, PBEsol's 0.20 eV (4.2%) and RPBE's 0.41 eV (8.7%), mostly too low, where our mark was 5%. Their changes between faces were 38 to 43% off, against a mark of 35%, though about 89% had the right sign.", "results": {"r²SCAN": {"ballistic_conductance_along": {"[010]": {"in_quanta_of_2e2_over_h_per_nm_of_width": 15.3, "per_area_of_the_cross_section_per_fOhm_m2": 0.4, "the_bulk's_per_fOhm_m2": 0.497, "over_the_bulk's": 0.805, "quanta_with_the_chemical_potential_shifted_by_eV": {"-0.2": 16.1, "-0.1": 15.4, "+0.1": 15.5, "+0.2": 15.6}, "conductivity_over_the_bulk's_if_all_states_had_one_lifetime": 0.637}, "[1-1-1]": {"in_quanta_of_2e2_over_h_per_nm_of_width": 17.9, "per_area_of_the_cross_section_per_fOhm_m2": 0.47, "the_bulk's_per_fOhm_m2": 0.804, "over_the_bulk's": 0.584, "quanta_with_the_chemical_potential_shifted_by_eV": {"-0.2": 17.9, "-0.1": 17.7, "+0.1": 18.2, "+0.2": 18.6}, "conductivity_over_the_bulk's_if_all_states_had_one_lifetime": 0.44}}, "density_of_states_at_the_chemical_potential_per_eV_and_atom_of_the_conductor": 0.253, "the_bulk's_density_of_states": 0.236, "work_function_eV": 4.99, "excess_energy_eV_per_atom": 0.092, "excess_energy_per_nominal_surface_J_m2": 1.4}, "PBEsol": {"lengths_scaled_by": 0.9962, "ballistic_conductance_along": {"[010]": {"in_quanta_of_2e2_over_h_per_nm_of_width": 15.3, "per_area_of_the_cross_section_per_fOhm_m2": 0.401, "the_bulk's_per_fOhm_m2": 0.5, "over_the_bulk's": 0.802, "quanta_with_the_chemical_potential_shifted_by_eV": {"-0.2": 16.0, "-0.1": 15.3, "+0.1": 15.6, "+0.2": 15.6}, "conductivity_over_the_bulk's_if_all_states_had_one_lifetime": 0.636}, "[1-1-1]": {"in_quanta_of_2e2_over_h_per_nm_of_width": 18.0, "per_area_of_the_cross_section_per_fOhm_m2": 0.473, "the_bulk's_per_fOhm_m2": 0.813, "over_the_bulk's": 0.582, "quanta_with_the_chemical_potential_shifted_by_eV": {"-0.2": 17.8, "-0.1": 17.6, "+0.1": 18.4, "+0.2": 18.5}, "conductivity_over_the_bulk's_if_all_states_had_one_lifetime": 0.438}}, "density_of_states_at_the_chemical_potential_per_eV_and_atom_of_the_conductor": 0.267, "the_bulk's_density_of_states": 0.248, "work_function_eV": 5.04, "excess_energy_eV_per_atom": 0.098, "excess_energy_per_nominal_surface_J_m2": 1.52}, "RPBE": {"lengths_scaled_by": 1.0118, "ballistic_conductance_along": {"[010]": {"in_quanta_of_2e2_over_h_per_nm_of_width": 15.4, "per_area_of_the_cross_section_per_fOhm_m2": 0.397, "the_bulk's_per_fOhm_m2": 0.489, "over_the_bulk's": 0.813, "quanta_with_the_chemical_potential_shifted_by_eV": {"-0.2": 16.2, "-0.1": 15.7, "+0.1": 15.5, "+0.2": 15.8}, "conductivity_over_the_bulk's_if_all_states_had_one_lifetime": 0.636}, "[1-1-1]": {"in_quanta_of_2e2_over_h_per_nm_of_width": 17.9, "per_area_of_the_cross_section_per_fOhm_m2": 0.462, "the_bulk's_per_fOhm_m2": 0.784, "over_the_bulk's": 0.59, "quanta_with_the_chemical_potential_shifted_by_eV": {"-0.2": 17.9, "-0.1": 18.1, "+0.1": 18.2, "+0.2": 18.9}, "conductivity_over_the_bulk's_if_all_states_had_one_lifetime": 0.443}}, "density_of_states_at_the_chemical_potential_per_eV_and_atom_of_the_conductor": 0.273, "the_bulk's_density_of_states": 0.258, "work_function_eV": 4.84, "excess_energy_eV_per_atom": 0.07, "excess_energy_per_nominal_surface_J_m2": 1.05}, "PBEsol+SOC": {"lengths_scaled_by": 0.9962, "ballistic_conductance_along": {"[010]": {"in_quanta_of_2e2_over_h_per_nm_of_width": 14.6, "per_area_of_the_cross_section_per_fOhm_m2": 0.383, "the_bulk's_per_fOhm_m2": 0.48, "over_the_bulk's": 0.797, "quanta_with_the_chemical_potential_shifted_by_eV": {"-0.2": 14.9, "-0.1": 14.6, "+0.1": 14.9, "+0.2": 15.3}, "conductivity_over_the_bulk's_if_all_states_had_one_lifetime": 0.622}, "[1-1-1]": {"in_quanta_of_2e2_over_h_per_nm_of_width": 16.9, "per_area_of_the_cross_section_per_fOhm_m2": 0.443, "the_bulk's_per_fOhm_m2": 0.757, "over_the_bulk's": 0.585, "quanta_with_the_chemical_potential_shifted_by_eV": {"-0.2": 17.1, "-0.1": 16.8, "+0.1": 17.3, "+0.2": 17.9}, "conductivity_over_the_bulk's_if_all_states_had_one_lifetime": 0.432}}, "density_of_states_at_the_chemical_potential_per_eV_and_atom_of_the_conductor": 0.282, "the_bulk's_density_of_states": 0.263}}, "agreement_on_the_conductance_per_area": {"[010]": {"range_across_methods_as_percent_of_their_mean": 5, "it_is": "below the bulk's in every method"}, "[1-1-1]": {"range_across_methods_as_percent_of_their_mean": 7, "it_is": "below the bulk's in every method"}}, "inside_the_film": {"about": "In r²SCAN. The shares of the conductance along [010] weigh each state by its projections on the atoms' spheres, which favour d orbitals.", "layers": 27, "spacings_of_the_top_layers_in_the_bulk_and_here_A": [[0.823, 0.52], [0.823, 0.922], [1.645, 1.597]], "percent_of_the_conductance_by_layer_from_the_top": [["Pt", 5.9], ["Si", 1.2], ["Pt", 5.3], ["Pt", 5.0], ["Si", 0.9], ["Pt", 5.1], ["Pt", 5.2], ["Si", 1.0], ["Pt", 5.0], ["Pt", 4.8], ["Si", 0.9], ["Pt", 4.7], ["Pt", 4.7], ["Si", 1.0], ["Pt", 4.7], ["Pt", 4.7], ["Si", 0.9], ["Pt", 4.8], ["Pt", 5.0], ["Si", 1.0], ["Pt", 5.2], ["Pt", 5.1], ["Si", 0.9], ["Pt", 5.0], ["Pt", 5.3], ["Si", 1.2], ["Pt", 5.9]], "surface_states": {"about": "States with over three quarters of their weight within 5 Å of the outermost atoms. We haven't tested which of them are topological.", "percent_of_the_conductance": 0, "percent_of_the_atoms_that_lie_there": 44}}, "structure_in_r²SCAN": {"repeat_A": [[3.9467, 0.0, 0.0], [1.9734, 3.5747, 0.0]], "currents'_directions": {"[010]": [1.0, 0.0, 0.0], "[1-1-1]": [0.483, 0.875, 0.0]}, "atoms_A": [["Pt", 5.92, 2.132, 7.751], ["Si", 3.947, 3.342, 8.27], ["Pt", 5.92, 4.508, 9.193], ["Pt", 3.947, 3.302, 10.79], ["Si", 5.92, 4.516, 11.623], ["Pt", 5.92, 2.16, 12.444], ["Pt", 5.92, 4.614, 14.082], ["Si", 5.92, 2.283, 14.922], ["Pt", 3.947, 3.53, 15.732], ["Pt", 5.92, 2.473, 17.386], ["Si", 3.947, 3.723, 18.205], ["Pt", 3.947, 1.398, 19.032], ["Pt", 3.947, 3.895, 20.676], ["Si", 3.947, 1.565, 21.5], ["Pt", 5.92, 2.81, 22.324], ["Pt", 3.947, 1.733, 23.968], ["Si", 5.92, 2.982, 24.795], ["Pt", 3.947, 4.233, 25.614], ["Pt", 5.92, 3.175, 27.268], ["Si", 3.947, 4.422, 28.078], ["Pt", 3.947, 2.092, 28.918], ["Pt", 3.947, 4.546, 30.556], ["Si", 3.947, 2.19, 31.377], ["Pt", 5.92, 3.404, 32.21], ["Pt", 3.947, 2.198, 33.807], ["Si", 5.92, 3.363, 34.73], ["Pt", 1.973, 0.999, 35.249]]}, "run_times": ["r²SCAN relaxation of a bulk crystal, in VASP, 2 runs (3 atoms): 96 to 104 s each on 16 vCPUs (AMD EPYC, Intel Xeon).", "r²SCAN bands of a bulk crystal, in VASP (3 atoms): 668 s on 32 vCPUs (AMD EPYC).", "PBEsol relaxation of a bulk crystal, in VASP, 2 runs (3 atoms): 15 to 35 s each on 16 vCPUs (AMD EPYC).", "PBEsol bands of a bulk crystal, in VASP (3 atoms): 210 s on 32 vCPUs (AMD EPYC).", "RPBE relaxation of a bulk crystal, in VASP, 2 runs (3 atoms): 19 to 112 s each on 16 vCPUs (AMD EPYC, Intel Xeon).", "RPBE bands of a bulk crystal, in VASP (3 atoms): 232 s on 32 vCPUs (Intel Xeon).", "PBEsol bands with spin–orbit coupling of a bulk crystal, in VASP (3 atoms): 2,504 s on 32 vCPUs (AMD EPYC).", "PBEsol relaxation of a film, in VASP, 2 runs (27 atoms): 1,508 to 5,236 s each on 32 vCPUs (AMD EPYC).", "r²SCAN relaxation of a film, in VASP (27 atoms): 8,148 s on 32 vCPUs (AMD EPYC).", "r²SCAN single point of a film, in VASP, 2 runs (27 atoms): 1,252 to 1,671 s each on 32 vCPUs (AMD EPYC, Intel Xeon).", "r²SCAN bands of a film, in VASP (27 atoms): 3,473 s on 32 vCPUs (AMD EPYC).", "r²SCAN single point of a bulk crystal, in VASP (3 atoms): 372 s on 16 vCPUs (Intel Xeon).", "PBEsol bands of a film, in VASP (27 atoms): 2,267 s on 32 vCPUs (AMD EPYC).", "PBEsol single point of a bulk crystal, in VASP (3 atoms): 103 s on 16 vCPUs (AMD EPYC).", "RPBE bands of a film, in VASP (27 atoms): 2,549 s on 32 vCPUs (AMD EPYC).", "RPBE single point of a bulk crystal, in VASP (3 atoms): 187 s on 16 vCPUs (AMD EPYC).", "PBEsol bands with spin–orbit coupling of a film, in VASP (27 atoms): 5,973 s on 32 vCPUs (AMD EPYC)."]}